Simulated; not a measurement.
{"formula": "Sn2(PO4)Cl", "space_group": "Ama2", "property": "relaxed structure and formation energy", "method": {"name": "r²SCAN", "program": "dft", "known_error": "On oxides and halides in our tests, it missed measured formation enthalpies by 0.07 eV per atom and volumes by 1% on average. Its competing phases and elements may have used any of our builds. Put on one zero, their energies agreed within 0.13 meV per atom in nine of ten, but about one magnetic run in fifty ended in another state."}, "notes": ["The values with spin–orbit coupling rest on a further run, with no atom moved. All the others leave it out.", "The hull is built from a list of measured and predicted phases of these elements, in the same method. Most of those were relaxed by a learned potential and then loosely by DFT, which in a few left the potential's cell as it was.", "A label such as O1 counts that element's sites, in the structure's order.", "Our list of phases has no other structure of this formula, so none was compared.", "The gap in r²SCAN is typically 20 to 30% too narrow, by our tests."], "caution": "Some of these results are doubtful; see the notes after them.", "structure": {"cell": {"a": 13.34, "b": 8.904, "c": 4.81}, "sites": [["Sn", "8c", 0.111, 0.1964, 0], ["P", "4b", 0.25, 0.3658, 0.4838], ["O", "4b", 0.25, 0.0404, 0.977], ["O", "4b", 0.25, 0.3133, 0.1748], ["O", "8c", 0.1546, 0.3076, 0.6228], ["Cl", "4a", 0, 0, 0.5882]], "relaxed_in": "r²SCAN", "before_relaxation": {"source": "a calculated one from the Materials Project", "space_group": "Ama2", "cell": {"a": 13.292, "b": 8.903, "c": 4.795}, "sites": [["Sn", "8c", 0.1101, 0.1969, 0], ["P", "4b", 0.25, 0.3663, 0.482], ["O", "4b", 0.25, 0.0406, 0.9792], ["O", "4b", 0.25, 0.3158, 0.1716], ["O", "8c", 0.1545, 0.3071, 0.6198], ["Cl", "4a", 0, 0, 0.5865]]}}, "values": {"formation_energy_eV_per_atom": -1.842, "energy_above_hull_meV_per_atom": 0, "cohesive_energy_eV_per_atom": 4.66, "band_gap_eV": 2.99, "gap_is_direct": false, "least_direct_gap_eV": 3.01, "density_g_per_cm3": 4.28, "volume_Å3_per_atom": 17.86, "magnetic_order": "none", "formation_energy_with_spin_orbit_eV_per_atom": -1.834, "band_gap_with_spin_orbit_eV": 2.95, "least_direct_gap_with_spin_orbit_eV": 2.98, "dimensions_of_bonding": 3, "is_polar": true, "nearest_neighbours_Å": {"P–O": 1.53, "Sn–O": 2.15, "Sn–Cl": 3.03}, "neighbours": {"Sn": "3 O (1 at 2.15, 1 at 2.29 and 1 at 2.32 Å) and 2 Cl at 3.03 and 3.11 Å [1 more Cl at 3.64 Å]", "P": "4 O (2 at 1.53 and 2 at 1.56 Å)", "O1": "1 P at 1.56 Å and 2 Sn at 2.32 Å", "O2": "1 P at 1.56 Å and 2 Sn at 2.29 Å", "O3": "1 P at 1.53 Å and 1 Sn at 2.15 Å (P–O–Sn 139°)", "Cl": "4 Sn (2 at 3.03 and 2 at 3.11 Å)"}, "shortest_distances_of_other_pairs_Å": {"Sn–P": 3.34, "Sn–Sn": 3.71}, "lowest_mixture_of_other_formulas": [{"formula": "Sn3(PO4)2", "space_group": "P2_1/c", "share_of_atoms": 0.812, "formation_energy_eV_per_atom": -1.993, "structure_is_from": "the Materials Project"}, {"formula": "SnCl2", "space_group": "Pnma", "share_of_atoms": 0.188, "formation_energy_eV_per_atom": -1.143, "structure_is_from": "the Materials Project"}], "energy_above_that_mixture_meV_per_atom": -9}, "measured": ["Measured: volume 17.37 Å³/atom (diffraction)."], "notes_on_the_results": {"notes": ["A learned potential took the relaxation's first steps, and DFT finished it. Its relaxation looked for no distortion of lower symmetry, except any that an order of spins or orbitals brings. A separate calculation of its harmonic phonons, in the same method, gave an imaginary mode. That may mean that the crystal would distort at 0 K. These values are for the structure as given.", "Through its 3 O and 2 Cl, Sn shares an edge with 1 Sn, and corners with 6 Sn (Sn–Cl–Sn 80 to 164°) and 3 P. Through its 4 O, P shares corners with 6 Sn.", "The formation energy is relative to grey Sn, black P (measured enthalpies usually start from red P or else from white P, which lies higher), O₂ molecules and Cl₂ molecules.", "The relaxed crystal is itself among the listed phases, one from the Materials Project, and the Materials Project or the COD lists a sample in its space group.", "No moments survive from a start with parallel spins.", "The band gap is indirect, from the zone-boundary point k = (0, 1, 0) to the zone-boundary point k = (0, 0.5, 0.5). The least direct gap lies at the zone-boundary point k = (0, 1, 0). Here k is in the reciprocal axes of the conventional cell."]}, "run_times": {"relaxation_and_ground_state": ["r²SCAN single point, 2 runs (16 atoms): 14 s (24 k-points) and 25 s (30 k-points, spin-polarised) on 4 vCPUs (AMD EPYC).", "r²SCAN relaxation (16 atoms, 30 k-points, 7 steps): 32 s on 4 vCPUs (AMD EPYC).", "r²SCAN relaxation (16 atoms, 192 k-points, 2 steps): 18 s on 16 vCPUs (AMD EPYC).", "r²SCAN single point with band energies (16 atoms, 30 k-points, bands at 82 k-points): 15 s on 16 vCPUs (AMD EPYC).", "r²SCAN single point with band energies (16 atoms, 30 k-points, bands at 37 k-points): 33 s on 4 vCPUs (AMD EPYC).", "r²SCAN+SOC single point with band energies (16 atoms, 24 k-points, bands at 6 k-points): 13 s on 16 vCPUs (AMD EPYC).", "Together these used 19 vCPU-minutes."]}}